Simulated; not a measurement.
{"formula": "ZrTiPdAg", "space_group": "P4mm", "property": "Bader charges", "method": {"name": "r²SCAN, with Bader's analysis of an all-electron density by linearised augmented plane waves (LAPW), on the structure that was relaxed by PAW", "program": "The DFT code, after a first analysis in the DFT code", "known_error": "LAPW is used since a first analysis by PAW showed a very flat density between the atoms. There a small change of the density can create, remove or multiply the electrons outside the atoms, and the DFT code warns that even a small error or strain can change an atom's charge by over 1 e. We give no figure for LAPW's own error, and these values are for one functional, one volume and one k-mesh, and for its default basis. A larger basis can still change or remove a faint maximum."}, "notes": ["A Bader charge is not an oxidation state: in a salt it's usually smaller, and in an alloy it also counts how the atoms share the space.", "Our own script averages the atoms' charges, and gives any maximum of the density on a bond between two like atoms of a non-metal or metalloid to those atoms.", "Electrons between the atoms, as in an electride, count as an atom's unless the density has a maximum there."], "caution": "The crystal's structure or ground state is in some doubt; see the notes after the results.", "structure": {"cell": {"a": 3.35, "c": 6.332}, "sites": [["Zr", "1a", 0, 0, 0], ["Ti", "1b", 0.5, 0.5, 0.2894], ["Pd", "1b", 0.5, 0.5, 0.7665], ["Ag", "1a", 0, 0, 0.5165]], "relaxed_in": "r²SCAN", "starting_structure": "a calculated one from the Alexandria database"}, "values": {"mean_charges_e": {"Zr": 1.07, "Ti": 0.66, "Pd": -1.03, "Ag": -0.7}, "mean_basin_volumes_Å3": {"Zr": 16.3, "Ti": 14.7, "Pd": 20.2, "Ag": 19.8}}, "ground_state": {"method": "r²SCAN", "program": "dft", "energy_above_hull_meV_per_atom": 42, "magnetic_order": "antiferromagnetic"}, "notes_on_the_results": {"notes": ["LAPW finds no maxima of the density that belong to no atom, but a small change of the density could create some.", "A run by PAW on the same build, with a cutoff of 700 eV, has no electrons outside the atoms, and the same charges within 0.01 e.", "The LAPW run was spin-polarised, and its cell of 8 atoms ended with an absolute magnetisation of 2.00 μB, for the first analysis's 1.93.", "The remaining notes are on the crystal's structure and ground state.", "Only some starts reach its moments, and DFT often gives such a metal moments that the real one lacks, so this one's may not be real."]}, "run_times": {"this_property": ["r²SCAN single point with Bader charges (8 atoms, 1,568 k-points, spin-polarised): 56 s on 16 vCPUs (AMD EPYC).", "r²SCAN all-electron LAPW single point with Bader charges (8 atoms, 1,568 k-points, spin-polarised): 6.7 min on 16 vCPUs (Intel Xeon).", "r²SCAN single point with Bader charges (8 atoms, 1,568 k-points, spin-polarised, 700 eV cutoff): 2.1 min on 4 vCPUs (Intel Xeon).", "Together these used 2.2 vCPU-hours."]}}